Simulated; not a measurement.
{"formula": "LuCo6Ge6", "space_group": "P6/mmm", "property": "Bader charges", "method": {"name": "r²SCAN, with Bader's analysis of the density", "program": "our DFT code", "known_error": "In our tests on over 100 crystals, our DFT code's and VASP's mean charges of an element differed by 0.01 e in the median, and by about 0.3 e at most, in perchlorates, where our DFT code's match a calculation with all the electrons."}, "notes": ["Sites are numbered by element in the order of the structure's list, and are given only where an element's atoms differ by 0.05 e or more.", "A Bader charge is not an oxidation state: in a salt it's usually smaller, and in an alloy it also counts how the atoms share the space.", "Our own script averages the atoms' charges, and gives any maximum of the density on a bond between two like atoms of a non-metal or metalloid to those atoms.", "Electrons between the atoms, as in an electride, count as an atom's unless the density has a maximum there.", "The remaining notes are on the crystal's structure and ground state.", "r²SCAN puts the magnetic metals Cr, Fe and Co too low in energy beside many of their compounds, so one that has been made can seem unstable, most of all where that element is among its competing phases."], "caution": "The crystal's structure or ground state is in some doubt; see the notes after the results.", "structure": {"cell": {"a": 5.041, "c": 7.748}, "sites": [["Lu", "1a", 0, 0, 0], ["Co", "6i", 0.5, 0, 0.2504], ["Ge", "2c", "1/3", "2/3", 0], ["Ge", "2d", "1/3", "2/3", 0.5], ["Ge", "2e", 0, 0, 0.3438]], "relaxed_in": "r²SCAN", "starting_structure": "a calculated one from the Materials Project"}, "values": {"mean_charges_e": {"Lu": 1.62, "Co": -0.16, "Ge": -0.11}, "charges_of_unlike_sites_e": {"Ge1": -0.34, "Ge2": 0.12, "Ge3": -0.12}, "mean_basin_volumes_Å3": {"Lu": 13.0, "Co": 11.4, "Ge": 14.8}}, "ground_state": {"method": "r²SCAN", "program": "our DFT code", "energy_above_hull_meV_per_atom": 54, "magnetic_order": "antiferromagnetic"}, "notes_on_the_results": {"notes": ["The remaining notes are on the crystal's structure and ground state.", "DFT often gives a metal weak moments that the real one lacks, so this one's may not be real."]}, "run_times": {"this_property": ["Our DFT code, r²SCAN single point with Bader charges (13 atoms, 600 k-points, spin-polarised): 3.4 min on 16 vCPUs (AMD EPYC)."]}}